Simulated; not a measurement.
{"formula": "TlZnCrSe3", "space_group": "P2_1/m", "property": "orbital make-up of the electronic states", "method": {"name": "r²SCAN, with Löwdin's projections of the states", "program": "our DFT code", "known_error": "In our tests on 61 crystals, our DFT code and VASP agreed within 0.05 eV on a centre and 1 point on a share nine times in ten, but another choice of orbitals often changes a share by 10 to 60% of itself, and typically moves a centre by 0.1 eV, or by 0.3 for an early metal's d and 0.7 for a metal's p."}, "notes": ["Our DFT code projects the states on free atoms' orbitals, made orthogonal by Löwdin's method, and our own script averages over energy, so counts and shares are approximate.", "A shell's centre is the mean energy of the middle 80% of its filled states, over all its element's atoms, and its marks are the means around their 10% and 90% points. Its count includes its share of the bonds, so a formally empty shell has one too.", "In our tests against measurement (in arXiv:1505.05245 and arXiv:2007.11150), r²SCAN put the d states of Zn and Cd 1.6 to 3.2 eV too high.", "Energies are from the valence-band top, and states are counted down to −17 eV. A shell may have gaps between its marks, so its centre is a mean and needn't be a level. Weight in a distant band can pull a mark far out, and the centre too.", "The shares of the highest filled and the lowest empty state are means over any states that are degenerate with them. Those within 0.3 eV can differ, since a flatter band nearby can outweigh that state.", "The rest of the states lies in shells that aren't named, such as most elements' outer s, or in no orbital, as between the atoms. Most metals' empty p shells aren't projected on, so their neighbours' counts and shares take in part of that weight.", "These states are calculated without spin–orbit coupling, which would split Se 4p and Tl 6p.", "The remaining notes are on the crystal's structure and ground state.", "r²SCAN can choose the wrong magnetic order, or give one to a crystal that really has none."], "caution": "The crystal's structure or ground state is in some doubt; see the notes after the results.", "values": {"filled_shells": {"Tl 6s": {"electrons_per_atom": 1.9, "centre_eV": -5.06, "lower_mark_eV": -6.5, "upper_mark_eV": -1.8}, "Tl 6p": {"electrons_per_atom": 0.9, "centre_eV": null, "lower_mark_eV": null, "upper_mark_eV": -1.5}, "Zn 3d": {"electrons_per_atom": 10.0, "centre_eV": -7.32, "lower_mark_eV": -7.6, "upper_mark_eV": -6.8}, "Cr 3d": {"electrons_per_atom": 4.7, "centre_eV": -2.28, "lower_mark_eV": -4.5, "upper_mark_eV": -1.1}, "Se 4p": {"electrons_per_atom": 4.8, "centre_eV": -2.86, "lower_mark_eV": -5.4, "upper_mark_eV": -1.1}}, "shares_within_0.3_eV_of_the_valence_band_top_percent": {"Se 4p": 75, "Tl 6s": 12, "Cr 3d": 5, "Tl 6p": 4, "the rest": 3}, "shares_within_0.3_eV_of_the_conduction_band_bottom_percent": {"Cr 3d": 46, "Se 4p": 27, "Tl 6p": 16, "Tl 6s": 1, "the rest": 10}, "shares_of_the_highest_filled_state_percent": {"Se 4p": 76, "Tl 6s": 13, "Tl 6p": 4, "Cr 3d": 4, "the rest": 3}, "shares_of_the_lowest_empty_state_percent": {"Cr 3d": 46, "Tl 6p": 25, "Se 4p": 16, "the rest": 13}}, "structure": {"cell": {"a": 8.439, "b": 3.868, "c": 9.641, "beta": 110.74}, "sites": [["Tl", "2e", 0.221, 0.25, 0.2385], ["Zn", "2e", 0.0813, 0.25, 0.6094], ["Cr", "2e", 0.6694, 0.25, 0.1388], ["Se", "2e", 0.1241, 0.25, 0.869], ["Se", "2e", 0.5312, 0.25, 0.8634], ["Se", "2e", 0.7691, 0.25, 0.4431]], "relaxed_in": "r²SCAN", "starting_structure": "a calculated one from the Alexandria database"}, "ground_state": {"method": "r²SCAN", "program": "our DFT code", "energy_above_hull_meV_per_atom": 48, "magnetic_order": "antiferromagnetic"}, "notes_on_the_results": {"notes": ["Part of Tl 6p lies far down, among the s bands, which pull its lower mark down to −13.3 eV, and can pull its centre too, which comes out at −5.13 eV, so neither is given as a value.", "The remaining notes are on the crystal's structure and ground state.", "Without a U, the gap in r²SCAN of a compound with moments on an open d shell can be several times too narrow."]}, "run_times": {"this_property": ["Our DFT code, r²SCAN single point with density of states (24 atoms, 72 k-points, 336-point k-mesh for the density of states, spin-polarised): 6.2 min on 16 vCPUs (Intel Xeon)."]}}